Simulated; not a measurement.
{"defect": "a vacancy of O", "place": "3.9 Å into the amorphous HfO₂ from interface 2, the N face, (000-1), of GaN under HfO₂", "stack": "HfO₂ on GaN(0001)", "series": ["the O vacancy in a stack of HfO₂ on GaN(0001), by its depth at interface 2, the N face, (000-1), of GaN under HfO₂"], "model": "The clean cell has 263 atoms and is 11.5 × 11.5 Å in the plane. It repeats 13 Å of GaN and 10 Å of amorphous HfO₂, with no vacuum. The cell is a periodic stack of 13 Å of GaN(0001), at its own r²SCAN lattice in the plane, and 10 Å of amorphous HfO₂, of about 9.7 g/cm³. The channel's two faces have 14 Ga–O, 12 N–Hf, 3 N–H and 1 Ga–H bonds. The film has just enough oxygen to close every shell. The learned potentials NEP89 and PET-MAD melted the film and cooled it over about 110 ps, with restraints that kept the faces' chosen bonds, the layers and a small dipole, and kept it from crystallising. It was chosen from several such quenches for a clean gap and a weak field in the channel, in r²SCAN. r²SCAN made and undid 12 defects in it, to let it settle, and relaxed its atoms and its period. A real interface has many local structures, and this is only one model.", "method": "Plane-wave PAW DFT in our DFT code, with waves that fade out about a cutoff of 510 eV and end at 561, the one k-point (¼, ¼, ¼) and 0.01 eV of Gaussian smearing. The meta-GGA r²SCAN and the screened hybrid HSE06 each relaxed all the atoms, at a fixed lattice. The learned potential PET-MAD, which knows no charge, relaxed 40 starts near this site and proposed 10 forms. Rough neutral single points, and then the relaxed states' orbitals, suggested which charges could be stable with the Fermi level between about -0.9 and 4.7 eV on HSE06's scale below. No charge past ±4 was tried, nor past ±2 in a cell that differs from the clean one only by an O atom or an added H. r²SCAN relaxed the likeliest forms, and some that were built by rule, with the charge +2, +1 or 0. In each charge that it held, it also relaxed any new form among the lowest two that another learned potential found from those forms and 32 or more distortions. That search had two rounds, whose starts and forms are counted together, repeats included. The second had more and other distortions, and handed up to twice as many forms to r²SCAN. HSE06 relaxed the lowest of them and further starts, with the charge +2, +1 or 0. Each charge's lowest state was then solved again, in every functional, with a free spin and a search for lower electronic states. A charge counts only if it stays at the defect. Its periodic images are removed by this study's own solution of Komsa and Pasquarello's model, with a Gaussian charge and a fitted dipole between layers of calculated permittivity, lined up at the far atoms. As a check, HSE06 relaxed each state again in a cell of twice the area, without that search. A layer's band edges are calculated apart, in the same functional on a k-mesh, and lined up by the potential at its inner atoms. They are the bulk material's, and lack a thin layer's confinement, though a monolayer's are those of the lone sheet. A crystal's have r²SCAN's shift from spin–orbit coupling, which nothing else has, and a glass's lie in the tails of its bands. No energy has vibrations or temperature.", "known_errors": "Against 10 measured levels of dangling bonds at Si and SiC under SiO₂, HSE06 was 0.58 eV off on average (28% of the gap). That failed our check, as it did no better between like cases than predicting no change. On Si its +1/0 levels were on average 0.31 eV too low (28%), and its 0/−1 levels 0.13 eV too high (12%). On SiC those of a C adatom over a second-layer C, which may not be the measured centre, were 2.01 eV too high (62%). On the hollow site, which was tried afterwards, its +1/0 level was 0.43 eV too low (13%), and its 0/−1 level 0.92 eV too high (28%). Against 46 measured levels of main-group defects in bulk crystals, placed in the middle of such stacks' channels, HSE06 gave a value for 43, and was 0.13 eV off on average (7% of the gap). That missed our marks, but beat predicting no change between like cases. Against 24 measured levels of transition metals placed likewise, HSE06 was 0.18 eV off on average (13% of the gap). That passed our check. Against 9 measured levels in insulators, which are less surely assigned, HSE06 gave a value for 7, and was 0.54 eV off on average (8% of the insulator's calculated gap), mostly too low. That missed our marks, but beat predicting no change between like cases. Against 36 measured valence offsets at insulators, HSE06 was 0.73 eV off on average (36% of their size), mostly too low. That missed our marks, but beat predicting no change between like cases. HSE06's isotropic hyperfine couplings were a median of 22% from 9 measured ones. That missed our marks, but beat predicting no change between like cases. This stack's HSE06 barrier for holes from GaN into amorphous HfO₂, at its (0001) face, is 0.45 eV (75%) over the median of 5 laboratories' measurements, which span 1.1 eV. This stack's HSE06 barrier for holes from GaN into amorphous HfO₂, at its (000-1) face, is 0.71 eV (51%) under one laboratory's measurement. A 4×4 k-mesh moved r²SCAN's formation energies of seven defects by up to 0.03 eV (about 1%) in a stack on Si that is 12 Å wide, and a Si vacancy's by 0.18 eV (about 5%) in one of 11 Å. The search for forms had one round unless the method says two, and it can miss a lower one, above all in a glass. After one round, a harder search put some charge over 0.1 eV lower in r²SCAN in 18 of 70 random defects, by 0.55 eV on average (19% of those formation energies) and up to 1.3. After two, a third round did so in 8 of 50 others, by 0.47 eV on average (23% of those formation energies) and up to 1.0. A state with fewer than two unpaired electrons had our DFT code's light search for lower electronic states, and its standard one lowered none of 180 such states. In 139 defects, VASP's r²SCAN levels on the same structures differed by 0.02 eV on average (0.8% of the first layer's HSE06 gap).", "notes": ["In HSE06's charge +2 every held start rebonded, so that the defect left the site at which it was made, or spread into the glass. A level to a charge that stayed includes that rearrangement, which needn't be undone when the carrier returns.", "No vacancy was annealed. An ionic glass can close up around an ionised one, so charge +2 may reach lower forms, which would raise its levels. In two bulk cells of amorphous IGZO, anneals gained 0.5 to 0.9 eV, though much of that may have been the glass's own ageing.", "The defect may have further levels in its own layer's wider gap, since a charge whose orbital lies in the bands of GaN can't be kept on it here.", "A level within about 1 eV of an edge of amorphous HfO₂ may be that of a carrier which the glass traps by itself, beside the defect.", "At a level outside the gap of GaN, one of the two charges would in time give its carrier to those bands. It stays at the defect here, since this thin cell's gap is wider or its own atoms hold it."], "conventions": "Edges, levels and orbitals count from each functional's own valence edge of GaN, where that layer comes nearest to the defect. A formation energy has the Fermi level there, and exchanges atoms with O₂ molecules. Atoms keep their numbers in the clean stack. The near atoms' places count from the defect's centre, with z across the layers. Each is at its periodic image nearest that, so a bond may cross the cell's edge. An IAO charge is an atom's charge in our DFT code's intrinsic atomic orbitals. A distortion includes any shift of whole layers against each other, which so small a cell can exaggerate.", "the_site_in_the_clean_stack_in_HSE06": {"atoms": [{"atom": "O191", "bonds_angstrom": ["Hf 2.130", "Hf 2.133", "Hf 2.161", "Hf 2.262"], "bond_angles_degrees": [96.9, 100.6, 101.0, 103.1, 104.3, 143.9], "iao_charge": -0.77}], "distances_between_its_neighbours_angstrom": [3.31, 3.36, 3.37, 3.38, 3.39, 4.08]}, "band_edges_eV": {"HSE06": {"GaN": {"valence": 0.0, "conduction": 3.21}, "amorphous HfO₂": {"valence": -0.88, "conduction": 4.68}}, "HISS": {"GaN": {"valence": 0.0, "conduction": 4.06}, "amorphous HfO₂": {"valence": -1.04, "conduction": 5.31}}, "TASK": {"GaN": {"valence": 0.0, "conduction": 3.11}, "amorphous HfO₂": {"valence": -0.75, "conduction": 4.57}}, "r²SCAN": {"GaN": {"valence": 0.0, "conduction": 2.36}, "amorphous HfO₂": {"valence": -0.69, "conduction": 3.76}}, "G₀W₀ from HSE06, in the bulk crystal, on HSE06's scale, with no like correction to the defect's levels": {"known_error": "G₀W₀'s edges aren't shown to be better than the hybrids'. It has no vertex terms or vibrations, its gap of Si is 1.41 eV, or 26% over the 1.12 measured at room temperature, and a start from r²SCAN made seven crystals' gaps 6 to 15% narrower.", "GaN": {"valence": -0.8, "conduction": 3.11}}}, "lowest held charges as the Fermi level rises through the gap of GaN": {"HSE06": ["+2"], "HISS": ["+2", "0"], "TASK": ["+2"], "r²SCAN": ["+2"]}, "charge_transition_levels": [{"charges": "+2/+1", "eV": {"HSE06": 4.32, "HISS": 4.79, "TASK": 4.17, "r²SCAN": 3.74}, "against GaN": {"over the conduction edge": ["HSE06", "HISS", "TASK", "r²SCAN"]}, "in_HSE06": {"both_charges_can_be_the_lowest": false, "mass_weighted_distortion_angstrom_root_u": 12.2, "note": "The two charges differ in their bonds, so the distortion and any relaxation energy include that rebonding, which may have a barrier.", "from the edges of GaN, eV": {"over_valence": 4.32, "under_conduction": -1.11}, "from the edges of amorphous HfO₂, eV": {"over_valence": 5.2, "under_conduction": 0.35}, "at the fixed atoms of charge +1": {"vertical_level_eV": 1.26}, "eV in a cell of twice the area": 4.32}}, {"charges": "+2/0", "eV": {"HSE06": 3.5, "HISS": 3.93, "TASK": 3.29, "r²SCAN": 2.95}, "against GaN": {"over the conduction edge": ["HSE06", "TASK", "r²SCAN"], "in the gap": ["HISS"]}, "in_HSE06": {"both_charges_can_be_the_lowest": true, "mass_weighted_distortion_angstrom_root_u": 12.9, "note": "The two charges differ in their bonds, so the distortion and any relaxation energy include that rebonding, which may have a barrier.", "from the edges of GaN, eV": {"over_valence": 3.5, "under_conduction": -0.28}, "from the edges of amorphous HfO₂, eV": {"over_valence": 4.37, "under_conduction": 1.18}, "eV in a cell of twice the area": 3.51}}, {"charges": "+1/0", "eV": {"HSE06": 2.67, "HISS": 3.08, "TASK": 2.4, "r²SCAN": 2.16}, "against GaN": {"in the gap": ["HSE06", "HISS", "TASK", "r²SCAN"]}, "in_HSE06": {"both_charges_can_be_the_lowest": false, "from the edges of GaN, eV": {"over_valence": 2.67, "under_conduction": 0.54}, "from the edges of amorphous HfO₂, eV": {"over_valence": 3.55, "under_conduction": 2.01}, "at the fixed atoms of charge +1": {"vertical_level_eV": 3.7, "relaxation_energy_eV": 1.03}, "at the fixed atoms of charge 0": {"vertical_level_eV": 1.6, "relaxation_energy_eV": 1.07}, "eV in a cell of twice the area": 2.7}}], "charge_states": [{"charge": "+2", "formation_energy_eV": {"HSE06": -0.83, "HISS": -1.26, "r²SCAN": 0.55}, "in_HSE06": {"net_spin_moment_mu_B": 0, "atoms": [{"atom": "Hf212", "bonds_angstrom": {"O244": 2.012, "O182": 2.021, "O183": 2.051, "O262": 2.099, "O210": 2.114, "O208": 2.177}, "iao_charge": 1.5, "iao_charge_in_the_clean_stack": 1.52}, {"atom": "Hf188", "bonds_angstrom": {"O203": 2.008, "O242": 2.053, "O258": 2.093, "O189": 2.1, "O208": 2.169, "O210": 2.262}, "iao_charge": 1.59, "iao_charge_in_the_clean_stack": 1.56}, {"atom": "Hf187", "bonds_angstrom": {"O259": 2.009, "O180": 2.028, "O210": 2.074, "O256": 2.078, "O175": 2.12, "O232": 2.66}, "iao_charge": 1.57, "iao_charge_in_the_clean_stack": 1.55}, {"atom": "Hf263", "bonds_angstrom": {"O258": 2.033, "O251": 2.055, "O256": 2.059, "O248": 2.066, "O183": 2.081, "O210": 2.43}, "iao_charge": 1.55, "iao_charge_in_the_clean_stack": 1.54}, {"atom": "Hf177", "bonds_angstrom": {"O173": 1.992, "O197": 2.077, "O262": 2.084, "O195": 2.139, "O246": 2.19, "O182": 2.287, "O259": 2.64}, "iao_charge": 1.55, "iao_charge_in_the_clean_stack": 1.54}, {"atom": "O210", "bonds_angstrom": {"Hf187": 2.074, "Hf212": 2.114, "Hf188": 2.262, "Hf263": 2.43}, "bond_angles_degrees": [94.7, 96.0, 96.6, 99.7, 119.9, 137.3], "iao_charge": -0.79, "iao_charge_in_the_clean_stack": -0.77}, {"atom": "O182", "bonds_angstrom": {"Hf212": 2.021, "Hf236": 2.256, "Hf177": 2.287}, "bond_angles_degrees": [98.5, 100.3, 160.3], "iao_charge": -0.83, "iao_charge_in_the_clean_stack": -0.8}, {"atom": "Hf226", "bonds_angstrom": {"O231": 2.077, "O244": 2.137, "O243": 2.139, "O197": 2.192, "O253": 2.244, "O233": 2.287, "O206": 2.374}, "iao_charge": 1.64, "iao_charge_in_the_clean_stack": 1.64}], "distances_across_the_defect_angstrom": {"Hf187–Hf263": 3.32, "Hf212–Hf188": 3.35, "Hf212–Hf263": 3.4, "Hf188–Hf263": 3.49, "Hf212–Hf187": 3.62, "Hf188–Hf187": 4.04}, "new_bonds_angstrom": {"Hf177–O182": 2.29, "Hf177–O259": 2.64, "Hf188–O210": 2.26, "O210–Hf263": 2.43}, "broken_bonds_angstrom": {"Hf177–O210": 4.21, "O182–Hf226": 3.03, "Hf201–O210": 4.42}, "largest_move_of_a_host_atom_angstrom": {"within 5 Å": 2.3, "beyond": 0.34}, "included_correction_for_periodic_images_eV": 0.2, "near_atoms_angstrom": {"O210": [-0.21, 0.09, -0.12], "Hf188": [1.37, 0.95, 1.24], "Hf187": [-0.29, -0.76, -2.01], "Hf212": [-1.93, 1.01, 0.69], "Hf263": [-0.44, -2.02, 1.05], "O203": [2.3, 0.61, -0.5], "O258": [0.81, -0.86, 2.15], "O256": [-1.37, -2.04, -0.78], "O183": [-1.81, -0.67, 1.86], "O208": [-0.39, 2.08, 1.8], "O175": [0.27, 1.12, -2.82], "O240": [2.36, -1.95, 0.38], "O180": [1.47, -1.64, -2.48], "O182": [-2.42, 2.24, -0.84], "Hf221": [2.05, 2.09, -2.01], "O257": [1.15, 3.33, -0.62], "O259": [-1.89, -0.19, -3.09], "O262": [-3.67, 0.06, 0.02], "Hf174": [3.28, -1.01, -1.46], "O248": [0.19, -3.74, 0.09], "O189": [2.88, 0.3, 2.56], "O242": [2.72, 2.45, 1.64], "O244": [-3.05, 2.03, 2.02], "O251": [-1.37, -3.15, 2.51], "Hf177": [-3.96, 0.89, -1.86], "O232": [-0.78, -3.14, -3.1], "O246": [-4.06, -1.19, -2.52], "O195": [-3.09, 2.29, -3.22], "Hf236": [-2.64, 4.12, -2.07], "Hf226": [-4.61, 3.13, 1.06], "O197": [-5.13, 2.33, -0.92], "O243": [-3.19, 4.41, 2.01], "O206": [5.64, 1.19, 1.67], "O253": [-4.14, 4.6, -0.57], "O173": [-5.14, 0.93, -3.47], "O233": [5.08, 4.51, 0.71], "O231": [-5.77, 3.37, 2.76]}}, "change of HSE06's formation energy in a cell of twice the area, eV": -0.05}, {"charge": "+1", "formation_energy_eV": {"HSE06": 3.49, "HISS": 3.53, "r²SCAN": 4.29}, "in_HSE06": {"net_spin_moment_mu_B": 1, "atoms": [{"atom": "Hf212", "bonds_angstrom": {"O210": 2.025, "O183": 2.058, "O244": 2.099, "O262": 2.111, "O182": 2.141, "O208": 2.225}, "iao_charge": 1.37, "iao_charge_in_the_clean_stack": 1.52}, {"atom": "Hf188", "bonds_angstrom": {"O203": 1.999, "O242": 2.031, "O258": 2.078, "O189": 2.082, "O208": 2.094}, "iao_charge": 1.44, "iao_charge_in_the_clean_stack": 1.56}, {"atom": "Hf187", "bonds_angstrom": {"O259": 1.93, "O256": 2.055, "O210": 2.063, "O180": 2.12, "O175": 2.136, "O232": 2.748}, "iao_charge": 1.49, "iao_charge_in_the_clean_stack": 1.55}, {"atom": "Hf263", "bonds_angstrom": {"O258": 2.024, "O251": 2.031, "O256": 2.037, "O248": 2.048, "O183": 2.119, "O240": 2.764}, "iao_charge": 1.47, "iao_charge_in_the_clean_stack": 1.54}], "distances_across_the_defect_angstrom": {"Hf212–Hf188": 3.35, "Hf212–Hf187": 3.52, "Hf187–Hf263": 3.53, "Hf212–Hf263": 3.55, "Hf188–Hf263": 3.57, "Hf188–Hf187": 4.18}, "largest_move_of_a_host_atom_angstrom": {"within 5 Å": 0.42, "beyond": 0.12}, "hirshfeld_spins": {"Hf212": 0.26, "Hf188": 0.21, "Hf187": 0.12, "Hf263": 0.1}, "hyperfine_couplings_MHz": [{"atom": "Hf212", "isotope": "Hf-177", "isotropic": 93.2, "principal_values": [80.8, 83.1, 115.6]}, {"atom": "Hf188", "isotope": "Hf-177", "isotropic": 36.5, "principal_values": [25.9, 27.8, 55.7]}, {"atom": "O203", "isotope": "O-17", "isotropic": -26.8, "principal_values": [-40.0, -20.4, -19.9]}, {"atom": "Hf187", "isotope": "Hf-177", "isotropic": 22.4, "principal_values": [17.4, 18.1, 31.7]}], "localised_orbitals": [{"eV": 1.63, "spin": "up", "filling": 1.0, "share_on_the_near_atoms": 0.87, "largest_shares": {"Hf212": 0.21, "Hf188": 0.15, "O203": 0.09, "Hf187": 0.08}}, {"eV": 3.53, "spin": "down", "filling": 0.0, "share_on_the_near_atoms": 0.79, "largest_shares": {"Hf212": 0.17, "Hf188": 0.13, "Hf187": 0.09, "Hf263": 0.08}}], "included_correction_for_periodic_images_eV": 0.05, "near_atoms_angstrom": {"Hf188": [1.4, 0.96, 1.33], "O203": [2.02, 0.53, -0.52], "Hf212": [-1.88, 0.97, 0.61], "Hf187": [-0.35, -0.71, -2.08], "O210": [-1.84, 0.53, -1.37], "O256": [-1.14, -2.03, -0.71], "Hf263": [-0.31, -2.17, 1.14], "O258": [0.83, -0.85, 2.17], "O183": [-1.73, -0.72, 1.76], "O208": [-0.32, 2.05, 1.79], "O240": [2.35, -1.97, 0.41], "O175": [0.32, 1.15, -2.88], "O180": [1.51, -1.64, -2.49], "Hf221": [2.01, 2.08, -2.01], "O257": [1.14, 3.35, -0.64], "Hf174": [3.24, -1.03, -1.45], "O182": [-2.61, 2.74, -0.35], "O262": [-3.81, 0.23, 0.19], "O248": [0.25, -3.85, 0.12], "O189": [2.89, 0.3, 2.62], "O259": [-1.43, -0.55, -3.67], "O242": [2.77, 2.43, 1.62], "O244": [-2.97, 1.96, 2.1], "O251": [-1.34, -3.17, 2.57], "O232": [-0.76, -3.23, -3.09]}}, "change of HSE06's formation energy in a cell of twice the area, eV": -0.05}, {"charge": "0", "formation_energy_eV": {"HSE06": 6.16, "HISS": 6.6, "r²SCAN": 6.45}, "in_HSE06": {"net_spin_moment_mu_B": 0, "atoms": [{"atom": "Hf212", "bonds_angstrom": {"O210": 2.03, "O183": 2.058, "O262": 2.14, "O182": 2.145, "O244": 2.145, "O208": 2.232}, "iao_charge": 1.29, "iao_charge_in_the_clean_stack": 1.52}, {"atom": "Hf188", "bonds_angstrom": {"O203": 2.02, "O242": 2.08, "O258": 2.087, "O208": 2.102, "O189": 2.107}, "iao_charge": 1.37, "iao_charge_in_the_clean_stack": 1.56}, {"atom": "Hf187", "bonds_angstrom": {"O259": 1.993, "O256": 2.053, "O210": 2.079, "O175": 2.115, "O180": 2.13}, "iao_charge": 1.38, "iao_charge_in_the_clean_stack": 1.55}, {"atom": "Hf263", "bonds_angstrom": {"O258": 2.039, "O256": 2.053, "O248": 2.068, "O183": 2.105, "O251": 2.114, "O240": 2.642}, "iao_charge": 1.35, "iao_charge_in_the_clean_stack": 1.54}], "distances_across_the_defect_angstrom": {"Hf212–Hf188": 3.28, "Hf187–Hf263": 3.31, "Hf212–Hf187": 3.34, "Hf188–Hf263": 3.37, "Hf212–Hf263": 3.39, "Hf188–Hf187": 3.92}, "largest_move_of_a_host_atom_angstrom": {"within 5 Å": 0.26, "beyond": 0.08}, "localised_orbitals": [{"eV": 1.89, "spin": "both", "filling": 1.0, "share_on_the_near_atoms": 0.88, "largest_shares": {"Hf212": 0.19, "Hf188": 0.16, "Hf187": 0.14, "Hf263": 0.12}}], "included_correction_for_periodic_images_eV": 0.0, "near_atoms_angstrom": {"Hf187": [-0.3, -0.6, -1.94], "Hf188": [1.37, 0.89, 1.28], "Hf212": [-1.83, 0.99, 0.56], "Hf263": [-0.33, -2.01, 1.05], "O203": [2.18, 0.56, -0.54], "O210": [-1.91, 0.6, -1.43], "O256": [-1.21, -2.04, -0.8], "O258": [0.81, -0.85, 2.28], "O183": [-1.79, -0.68, 1.77], "O208": [-0.3, 2.07, 1.78], "O240": [2.24, -1.93, 0.44], "O175": [0.35, 1.2, -2.84], "O180": [1.49, -1.64, -2.46], "Hf221": [2.07, 2.1, -2.01], "O257": [1.15, 3.35, -0.65], "Hf174": [3.25, -1.01, -1.48], "O248": [0.2, -3.8, 0.16], "O182": [-2.55, 2.81, -0.31], "O262": [-3.81, 0.26, 0.19], "O259": [-1.4, -0.55, -3.6], "O189": [2.9, 0.29, 2.6], "O242": [2.74, 2.43, 1.6], "O244": [-2.95, 1.97, 2.1], "O251": [-1.34, -3.12, 2.53]}}, "change of HSE06's formation energy in a cell of twice the area, eV": -0.02}], "to_add_to_HSE06's_formation_energies_eV": {"with O from amorphous HfO₂ that is in equilibrium with the element Hf": -5.2}, "agreement_of_the_functionals": {"formation_energies_of_one_sign": "2 of 3"}, "run_times": ["r²SCAN relaxation in our DFT code, 11 runs (262 to 263 atoms): 166 to 1,053 s each on 16 vCPUs (AMD EPYC, Intel Xeon).", "search of the defect's forms with the learned potential PET-MAD, 2 runs (262 atoms): 280 to 697 s each on 16 vCPUs (AMD EPYC).", "r²SCAN single point with a search for lower states in our DFT code, 4 runs (262 to 263 atoms): 182 to 493 s each on 32 vCPUs (AMD EPYC).", "r²SCAN rough single points on the proposed forms in our DFT code, 2 runs (262 atoms): 50 to 270 s each on 16 vCPUs (AMD EPYC).", "relaxations with a learned potential, and not DFT, 6 runs (262 atoms): 8 to 15 s each on one shared H100.", "HSE06 relaxation in our DFT code, 2 runs (263 to 526 atoms): 33 to 49 s each on one H200.", "HSE06 single point with a search for lower states in our DFT code, 7 runs (262 to 263 atoms): 1,140 to 5,171 s each on 32 vCPUs (AMD EPYC, Intel Xeon).", "HSE06 relaxation in our DFT code, 3 runs (262 atoms): 493 to 997 s each on 32 vCPUs (AMD EPYC, Intel Xeon).", "HISS single point with a search for lower states in our DFT code, 4 runs (262 to 263 atoms): 1,463 to 3,096 s each on 32 vCPUs (AMD EPYC, Intel Xeon).", "TASK single point with a search for lower states in our DFT code, 4 runs (262 to 263 atoms): 170 to 569 s each on 32 vCPUs (AMD EPYC, Intel Xeon).", "HSE06 relaxation in our DFT code, 3 runs (525 atoms): 64 to 149 s each on one H100."]}